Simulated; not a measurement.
{"formula": "BaBPO5", "space_group": "P3_121", "property": "Bader charges", "method": {"name": "r²SCAN, with Bader's analysis of the density", "program": "our DFT code", "known_error": "In our tests on over 100 crystals, our DFT code's and VASP's mean charges of an element differed by 0.01 e in the median, and by about 0.3 e at most, in perchlorates, where our DFT code's match a calculation with all the electrons."}, "notes": ["Sites are numbered by element in the order of the structure's list, and are given only where an element's atoms differ by 0.05 e or more.", "A Bader charge is not an oxidation state: in a salt it's usually smaller, and in an alloy it also counts how the atoms share the space.", "Our own script averages the atoms' charges, and gives any maximum of the density on a bond between two like atoms of a non-metal or metalloid to those atoms.", "The remaining notes are on the crystal's structure and ground state.", "The gap in r²SCAN is typically 20 to 30% too narrow, by our tests."], "values": {"mean_charges_e": {"Ba": 1.71, "B": 2.45, "P": 3.87, "O": -1.6}, "charges_of_unlike_sites_e": {"O1": -1.64, "O2": -1.62, "O3": -1.57}, "mean_basin_volumes_Å3": {"Ba": 23.4, "B": 1.2, "P": 2.8, "O": 15.1}}, "structure": {"cell": {"a": 7.135, "c": 6.997}, "sites": [["Ba", "3a", 0.3939, 0, "1/3"], ["B", "3a", 0.9068, 0, "1/3"], ["P", "3b", 0.3891, 0, "5/6"], ["O", "3b", 0.9596, 0, "5/6"], ["O", "6c", 0.1391, 0.3217, 0.0367], ["O", "6c", 0.1433, 0.5703, 0.2993]], "relaxed_in": "r²SCAN", "starting_structure": "a calculated one from the Materials Project"}, "ground_state": {"method": "r²SCAN", "program": "our DFT code", "energy_above_hull_meV_per_atom": 0, "magnetic_order": "none"}, "run_times": {"this_property": ["Our DFT code, r²SCAN single point with Bader charges (24 atoms, 144 k-points): 44 s on 4 vCPUs (AMD EPYC)."]}}